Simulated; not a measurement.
{"formula": "MnCuAu6", "space_group": "C2/m", "property": "electric field gradients and quadrupole couplings", "method": {"name": "r²SCAN", "program": "dft", "known_error": "These runs use the DFT code's usual PAW data, as the ground state did."}, "notes": ["The gradients are for atoms at rest. Vzz is the tensor's principal value of largest size. A coupling is the size of eQVzz/h, for the isotope's tabulated quadrupole moment Q (Stone, IAEA, INDC(NDS)-0833, 2021). A site's number counts its element's sites in the structure's order.", "Spin–orbit coupling is left out, which can move the gradients at and beside Au. In our tests it moved some heavy elements' by next to nothing, and Bi's in Bi₂Se₃ by over half.", "The gradients are those of the magnetic state, whose order, uneven filling of the orbitals or slight distortion can give a site a gradient or an asymmetry that the structure's symmetry forbids. Where it makes a site's atoms differ, the largest is given. An NQR line leaves out the hyperfine field of that order, which would split it.", "The remaining notes are on the crystal's structure and ground state.", "r²SCAN can give a metal moments that are too large, or that the real one lacks, and can choose the wrong order."], "caution": "Some of these results are doubtful; see the notes after them.", "structure": {"cell": {"a": 9.154, "b": 4.008, "c": 8.041, "beta": 116.17}, "sites": [["Mn", "2a", 0, 0, 0], ["Cu", "2c", 0, 0, 0.5], ["Au", "4i", 0.2492, 0, 0.3761], ["Au", "4i", 0.2511, 0, 0.8739], ["Au", "4i", 0.4994, 0, 0.2544]], "relaxed_in": "r²SCAN", "starting_structure": "a calculated one from the Alexandria database"}, "values": {"sites": {"Mn": {"Vzz_1e21_V_per_m2": -0.39, "asymmetry": 0.91, "isotope": "55Mn", "quadrupole_coupling_size_MHz": 3.13, "highest_NQR_line_MHz": 0.839}, "Cu": {"Vzz_1e21_V_per_m2": -0.41, "asymmetry": 0.3, "isotope": "63Cu", "quadrupole_coupling_size_MHz": 2.19, "highest_NQR_line_MHz": 1.11}, "Au1": {"Vzz_1e21_V_per_m2": 2.71, "asymmetry": 0.13, "Vzz_axis": "at 80° to its shortest bond (to Au)", "isotope": "197Au", "quadrupole_coupling_size_MHz": 35.8, "highest_NQR_line_MHz": 18.0}, "Au2": {"Vzz_1e21_V_per_m2": 3.86, "asymmetry": 0.37, "Vzz_axis": "at 85° to its shortest bond (to Au)", "isotope": "197Au", "quadrupole_coupling_size_MHz": 51.1, "highest_NQR_line_MHz": 26.1}, "Au3": {"Vzz_1e21_V_per_m2": -8.08, "asymmetry": 0.08, "Vzz_axis": "at 90° to its shortest bond (to Cu)", "isotope": "197Au", "quadrupole_coupling_size_MHz": 107, "highest_NQR_line_MHz": 53.5}}}, "ground_state": {"method": "r²SCAN", "program": "dft", "energy_above_hull_meV_per_atom": 21, "magnetic_order": "antiferromagnetic"}, "notes_on_the_results": {"notes": ["At Au1, a coarser mesh of k-points changes the gradient by 13%.", "At Au2, a coarser mesh of k-points changes the gradient by 10%.", "At Au3, a coarser mesh of k-points changes the gradient by 5%.", "By Löwdin's projections in the DFT code, Au1's d orbitals hold 9.75 electrons, and dxy + dx²−y² − (dxz + dyz)/2 − dz² is 0.00, with z along the axis of Vzz; Au2's d orbitals hold 9.74 electrons, and dxy + dx²−y² − (dxz + dyz)/2 − dz² is 0.00, with z along the axis of Vzz; Au3's d orbitals hold 9.76 electrons, and dxy + dx²−y² − (dxz + dyz)/2 − dz² is 0.00, with z along the axis of Vzz. These counts move charge from anions to cations, so they compare only between sites with like neighbours, and to about 0.03 electron. A positive imbalance makes Vzz more positive, but uneven p orbitals, which aren't counted, often outweigh it.", "The gradient at Au1, Au2 and Au3 is less sure than the known error says. Those of linear gold(I) were 11 to 38% too small, and those of square-planar gold(III) up to 1.9 mm/s off, most of all where the measured one is near zero.", "At Mn and Cu, a coarser mesh of k-points may change the gradient by up to a quarter, or by 0.04 × 10²¹ V/m² where it is small.", "Where the asymmetry is near 1, Vzz's sign and axis say little."]}, "run_times": {"this_property": ["r²SCAN single point with electric field gradients (16 atoms, 768 k-points, spin-polarised): 4.3 min on 16 vCPUs (Intel Xeon).", "r²SCAN single point with electric field gradients on a coarser k-mesh as a check (16 atoms, 400 k-points, spin-polarised): 82 s on 16 vCPUs (Intel Xeon).", "r²SCAN single point (16 atoms, 405 k-points, spin-polarised): 87 s on 16 vCPUs (AMD EPYC).", "Together these used 1.9 vCPU-hours."]}}